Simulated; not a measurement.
{"formula": "Ni2PaO6", "space_group": "C2/m", "property": "relaxed structure and formation energy", "method": {"name": "r²SCAN+U (U = 2.4 eV on Ni)", "program": "dft", "known_error": "On oxides and halides with a U in our tests, it missed measured formation enthalpies by 0.03 eV per atom and volumes by 1% on average."}, "notes": ["A learned potential took the relaxation's first steps, and DFT finished it. No distortion of lower symmetry was looked for, except any that an order of spins or orbitals brings, so the crystal may be unstable against one.", "The values with spin–orbit coupling rest on a further run, with no atom moved and the spins started along c. All the others leave it out. With Pa to Cm we haven't tested the coupling's effect on the formation energy against measurement, and it can differ much between functionals and between programs.", "The hull is built from a list of measured and predicted phases of these elements, in the same method. Most of those were relaxed by a learned potential and then loosely by DFT, which in a few left the potential's cell as it was.", "The energies of the metals with a U, and of O₂, F₂ and Cl₂, each have a shift that is fitted to measured formation enthalpies.", "The states at the Fermi level are averaged over about 0.1 eV.", "A label such as O1 counts that element's sites, in the structure's order.", "The formation energy is relative to Ni's fitted energy, tetragonal Pa and O₂'s fitted energy.", "Our list of phases has no other structure of this formula, so none was compared.", "Few compounds of Pa have been made, so a missing competing phase is likelier than usual.", "Protactinium has no stable isotope, so this crystal is radioactive.", "r²SCAN+U can choose the wrong magnetic order, or give one to a crystal that really has none."], "caution": "Some of these results are doubtful; see the notes after them.", "values": {"formation_energy_eV_per_atom": -1.966, "energy_above_hull_meV_per_atom": 127, "band_gap_eV": 0.0, "states_at_fermi_level_per_eV_per_atom": 0.08, "unenhanced_sommerfeld_coefficient_mJ_per_K2_per_mol_of_atoms": 0.2, "density_g_per_cm3": 7.2, "volume_Å3_per_atom": 11.39, "magnetic_order": "ferromagnetic", "kind_of_order_is_decided_in_this_method": false, "net_moment_μB_per_formula_unit": 1.0, "formation_energy_with_spin_orbit_eV_per_atom": -1.979, "band_gap_with_spin_orbit_eV": 0.0, "states_at_fermi_level_with_spin_orbit_per_eV_per_atom": 0.08, "dimensions_of_bonding": 3, "is_polar": false, "nearest_neighbours_Å": {"Ni–O": 1.84, "Pa–O": 2.13}, "neighbours": {"Ni": "6 O at 1.84 to 1.95 Å [NiO₆ octahedron, angles 80 to 101°]", "Pa": "8 O (2 at 2.13, 4 at 2.26 and 2 at 2.67 Å)", "O1": "2 Ni at 1.88 Å (99° apart) and 1 Pa at 2.13 Å", "O2": "3 Ni (1 at 1.89 and 2 at 1.95 Å) and 1 Pa at 2.67 Å", "O3": "1 Ni at 1.84 Å and 2 Pa at 2.26 Å"}, "shortest_distances_of_other_pairs_Å": {"Ni–Ni": 2.84, "Ni–Pa": 3.32, "Pa–Pa": 3.8}, "lowest_mixture_of_other_formulas": [{"formula": "Ni7O8", "space_group": "Fm-3m", "share_of_atoms": 0.476, "formation_energy_eV_per_atom": -1.166, "structure_is_from": "our own calculations"}, {"formula": "Pa2O5", "space_group": "R-3m", "share_of_atoms": 0.389, "formation_energy_eV_per_atom": -3.954, "structure_is_from": "our own calculations"}, {"formula": "O2", "share_of_atoms": 0.135}], "energy_above_that_mixture_meV_per_atom": 127}, "structure": {"cell": {"a": 9.49, "b": 3.804, "c": 6.616, "beta": 120.84}, "sites": [["Ni", "4i", 0.1707, 0, 0.581], ["Pa", "2a", 0, 0, 0], ["O", "4i", 0.0313, 0, 0.704], ["O", "4i", 0.2817, 0, 0.4119], ["O", "4i", 0.3501, 0, 0.8825]], "relaxed_in": "r²SCAN+U (U = 2.4 eV on Ni)", "before_relaxation": {"source": "a calculated one from the Alexandria database", "space_group": "C2/m", "cell": {"a": 9.669, "b": 3.845, "c": 6.657, "beta": 121.31}, "sites": [["Ni", "4i", 0.1704, 0, 0.5817], ["Pa", "2a", 0, 0, 0], ["O", "4i", 0.0335, 0, 0.707], ["O", "4i", 0.276, 0, 0.4057], ["O", "4i", 0.3525, 0, 0.8857]]}}, "notes_on_the_results": {"notes": ["Through its 6 O, Ni shares edges with 3 Ni and 3 Pa, and corners with 2 Ni (Ni–O–Ni 155°) and 1 Pa. Through its 8 O, Pa shares edges with 6 Ni and 2 Pa, and corners with 2 Ni.", "The magnetic order is undecided, since the lowest states are too close to rank with confidence.", "Occupations of the d shells' natural orbitals, out of 1 for each spin, with U = 2.4 eV on Ni: Ni, majority 0.99 × 3, 0.84, 0.61 and minority 1.00, 0.99 × 2, 0.39, 0.30.", "The electrons with a U may settle in several states, and this is the lowest that a search found in this cell.", "Its electrons could fill whole bands, but these overlap the next by at least 1.68 eV.", "The crystal comes out as a metal with its U, which suits insulators: a U favours moments, and an order of charges or orbitals that would open a gap can be missed."]}, "run_times": {"relaxation_and_ground_state": ["The learned potential PET-OMat, first guess at the structure, which DFT may not use (9 atoms): 10 s on 4 vCPUs (AMD EPYC).", "r²SCAN+U single point, 20 runs (9 atoms): from 15 s (60 k-points, spin-polarised, light settings) to 52 s (240 k-points, spin-polarised, light settings) on 4 vCPUs (Intel Xeon), summing to 11 min.", "r²SCAN+U single point, 15 runs (spin-polarised): from 12 s (18 atoms, 96 k-points, light settings) to 4.7 min (36 atoms, 320 k-points) on 16 vCPUs (Intel Xeon), summing to 11 min.", "r²SCAN+U search for the lowest filling of the orbitals, 3 runs (9 atoms, 30 k-points, spin-polarised, light settings): 13 to 24 s each on 4 vCPUs (Intel Xeon), summing to 57 s.", "r²SCAN+U relaxation, 6 runs (spin-polarised): from 1.9 min (9 atoms, 882 k-points, 6 steps) to 17 min (36 atoms, 320 k-points, 5 steps) on 16 vCPUs (Intel Xeon), summing to 39 min.", "r²SCAN+U single point with band energies, 2 runs (9 atoms, 1,280 k-points, spin-polarised): 56 s (bands at 17 k-points) and 2.5 min (bands at 514 k-points) on 16 vCPUs (Intel Xeon).", "r²SCAN+U single point with density of states (9 atoms, 240 k-points, 1,920-point k-mesh for the density of states, spin-polarised): 40 s on 16 vCPUs (Intel Xeon).", "r²SCAN+U+SOC single point with density of states (9 atoms, 240 k-points, 1,920-point k-mesh for the density of states): 3.5 min on 16 vCPUs (Intel Xeon).", "Together these used 16 vCPU-hours."]}}